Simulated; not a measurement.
{"formula": "NaBa4B10O18BrF2", "space_group": "P2_1/c", "property": "Bader charges", "method": {"name": "r²SCAN, with Bader's analysis of the density", "program": "our DFT code", "known_error": "In our tests on over 100 crystals, our DFT code's and VASP's mean charges of an element differed by 0.01 e in the median, and by about 0.3 e at most, in perchlorates, where our DFT code's match a calculation with all the electrons."}, "notes": ["A Bader charge is not an oxidation state: in a salt it's usually smaller, and in an alloy it also counts how the atoms share the space.", "Our own script averages the atoms' charges, and gives any maximum of the density on a bond between two like atoms of a non-metal or metalloid to those atoms.", "The remaining notes are on the crystal's structure and ground state.", "The gap in r²SCAN is typically 20 to 30% too narrow, by our tests."], "values": {"mean_charges_e": {"Na": 0.89, "Ba": 1.68, "B": 2.43, "O": -1.64, "Br": -0.78, "F": -0.86}, "mean_basin_volumes_Å3": {"Na": 8.2, "Ba": 24.5, "B": 1.3, "O": 14.0, "Br": 39.6, "F": 15.8}}, "structure": {"cell": {"a": 6.744, "b": 11.499, "c": 13.152, "beta": 118.98}, "sites": [["Na", "2a", 0, 0, 0], ["Ba", "4e", 0.3017, 0.0327, 0.8036], ["Ba", "4e", 0.3659, 0.2096, 0.5305], ["B", "4e", 0.0538, 0.2007, 0.1931], ["B", "4e", 0.1604, 0.7179, 0.7016], ["B", "4e", 0.2159, 0.7267, 0.5287], ["B", "4e", 0.2569, 0.0091, 0.2563], ["B", "4e", 0.483, 0.1907, 0.2855], ["O", "4e", 0.0404, 0.2497, 0.7915], ["O", "4e", 0.0562, 0.0679, 0.1968], ["O", "4e", 0.0771, 0.6983, 0.5735], ["O", "4e", 0.1525, 0.7302, 0.4142], ["O", "4e", 0.265, 0.2393, 0.1971], ["O", "4e", 0.2702, 0.6085, 0.7663], ["O", "4e", 0.3418, 0.6957, 0.2492], ["O", "4e", 0.4439, 0.7439, 0.6044], ["O", "4e", 0.4579, 0.0672, 0.3079], ["Br", "2c", 0, 0, 0.5], ["F", "4e", 0.339, 0.0578, 0.0222]], "relaxed_in": "r²SCAN", "starting_structure": "a measured one from the Crystallography Open Database"}, "ground_state": {"method": "r²SCAN", "program": "our DFT code", "energy_above_hull_meV_per_atom": 0, "magnetic_order": "none"}, "run_times": {"this_property": ["Our DFT code, r²SCAN single point with Bader charges (72 atoms, 54 k-points): 77 s on 16 vCPUs (AMD EPYC)."]}}